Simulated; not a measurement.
{"formula": "Cu2FeCl6", "space_group": "Ima2", "property": "relaxed structure and formation energy", "method": {"name": "r²SCAN+U+rVV10 (U = 3 eV on Cu and 2.5 eV on Fe)", "program": "dft", "known_error": "On oxides, oxysalts and halides of mono- and divalent Cu in our tests, each left out of the fit of its elements' energies, it missed measured formation enthalpies by 0.02 eV per atom on average. Its competing phases and elements may have used any of our builds. Put on one zero, their energies agreed within 0.13 meV per atom in nine of ten, but about one magnetic run in fifty ended in another state."}, "notes": ["A learned potential took the relaxation's first steps, and DFT finished it. No distortion of lower symmetry was looked for, except any that an order of spins or orbitals brings, so the crystal may be unstable against one.", "The hull is built from a list of measured and predicted phases of these elements, in the same method. Most of those were relaxed by a learned potential and then loosely by DFT, which in a few left the potential's cell as it was.", "The energies of the metals with a U, and of O₂, F₂ and Cl₂, each have a shift that is fitted to measured formation enthalpies.", "A label such as Cu1 counts that element's sites, in the structure's order.", "The formation energy is relative to Cu's fitted energy, Fe's fitted energy and Cl₂'s fitted energy.", "Its gap is called direct or indirect in the zone of the magnetic cell, which is twice as large as the crystal's primitive cell and folds its bands.", "In our tests on five chlorides and bromides, the gap in r²SCAN with a U was up to 1.5 eV too narrow.", "r²SCAN+U+rVV10 can choose the wrong magnetic order, or give one to a crystal that really has none.", "Where Cu is beyond divalent, the gap and the moments can be false: r²SCAN with a U gave both to LaCuO₃, whose films are paramagnetic metals (Wang et al., arXiv:2504.07369, 2025)."], "caution": "Some of these results are doubtful; see the notes after them.", "structure": {"cell": {"a": 12.207, "b": 5.9, "c": 11.967}, "sites": [["Cu", "4b", 0.25, 0.0376, 0], ["Cu", "4b", 0.25, 0.6167, 0.1044], ["Fe", "4a", 0, 0, 0.7942], ["Cl", "4b", 0.25, 0.246, 0.1515], ["Cl", "4b", 0.25, 0.7045, 0.9236], ["Cl", "8c", 0.0864, 0.748, 0.1855], ["Cl", "8c", 0.0978, 0.217, 0.9086]], "relaxed_in": "r²SCAN+U+rVV10 (U = 3 eV on Cu and 2.5 eV on Fe)", "before_relaxation": {"source": "a calculated one from the Alexandria database", "space_group": "C2/c", "cell": {"a": 13.663, "b": 13.155, "c": 6.462, "beta": 116.1}, "sites": [["Cu", "8f", 0.2334, 0.0666, 0.4033], ["Fe", "4e", 0, 0.2687, 0.25], ["Cl", "8f", 0.0984, 0.3655, 0.5535], ["Cl", "8f", 0.1014, 0.1728, 0.1344], ["Cl", "8f", 0.2211, 0.0836, 0.7337]]}}, "values": {"formation_energy_eV_per_atom": -0.819, "energy_above_hull_meV_per_atom": 89, "band_gap_eV": 0.67, "gap_is_direct": true, "least_direct_gap_eV": 0.67, "density_g_per_cm3": 3.05, "volume_Å3_per_atom": 23.94, "magnetic_order": "antiferromagnetic", "kind_of_order_is_decided_in_this_method": true, "net_moment_μB_per_formula_unit": 0.0, "dimensions_of_bonding": 3, "is_polar": true, "nearest_neighbours_Å": {"Cu–Cl": 2.17, "Fe–Cl": 2.22}, "neighbours": {"Cu1 and Cu2": "4 Cl at 2.17 to 2.40 Å and 1 Cu at 2.78 Å [CuCl₄, with angles of 97 to 149°]", "Fe": "4 Cl at 2.22 Å [FeCl₄ tetrahedron, angles 104 to 119°]", "Cl1": "2 Cu at 2.19 and 2.26 Å (110° apart)", "Cl2": "2 Cu at 2.17 and 2.23 Å (78° apart)", "Cl3 and Cl4": "1 Fe at 2.22 Å and 1 Cu at 2.35 to 2.40 Å (Fe–Cl–Cu 115 to 116°)"}, "shortest_distances_of_other_pairs_Å": {"Cu–Fe": 3.87}, "lowest_mixture_of_other_formulas": [{"formula": "CuCl2", "space_group": "C2/m", "share_of_atoms": 0.667, "formation_energy_eV_per_atom": -0.754, "structure_is_from": "the Materials Project"}, {"formula": "FeCl2", "space_group": "C2/m", "share_of_atoms": 0.333, "formation_energy_eV_per_atom": -1.217, "structure_is_from": "the Materials Project"}], "energy_above_that_mixture_meV_per_atom": 89}, "notes_on_the_results": {"notes": ["The crystal's relaxation began in space group C2/c with 18 atoms in the primitive cell, and didn't keep that symmetry.", "Through its 4 Cl, each Cu shares corners with 2 Cu (Cu–Cl–Cu 78 to 110°) and 2 Fe. Through its 4 Cl, Fe shares corners with 4 Cu.", "No other structure of this formula was found to lie lower.", "Occupations of the d shells' natural orbitals, out of 1 for each spin, with U = 3 eV on Cu and 2.5 eV on Fe: Cu1, majority 1.00 × 2, 0.99 × 2, 0.98 and minority 1.00 × 3, 0.99, 0.60; Cu2, majority 1.00 × 3, 0.99 × 2 and minority 0.99 × 3, 0.98, 0.79; Fe, majority 1.00 × 4, 0.99 and minority 0.26, 0.24, 0.23, 0.14, 0.11.", "The electrons with a U may settle in several states, and this is the lowest that a search found in this cell."]}, "run_times": {"relaxation_and_ground_state": ["The learned potential PET-OMat, first guess at the structure, which DFT may not use (18 atoms): 14 s on 4 vCPUs (AMD EPYC).", "r²SCAN+U+rVV10 single point, 31 runs (spin-polarised): from 10 s (18 atoms, 24 k-points) to 4.0 min (36 atoms, 48 k-points, light settings) on 16 vCPUs, summing to 39 min.", "r²SCAN+U+rVV10 single point (18 atoms, 45 k-points, light settings): 53 s on 4 vCPUs (Intel Xeon).", "r²SCAN+U+rVV10 search for the lowest filling of the orbitals, 3 runs (spin-polarised, light settings): from 2.7 min (36 atoms, 4 k-points) to 19 min (18 atoms, 12 k-points) on 4 vCPUs (Intel Xeon), summing to 26 min.", "r²SCAN+U+rVV10 relaxation, 7 runs (spin-polarised): from 51 s (36 atoms, 24 k-points, 8 steps) to 2.1 min (36 atoms, 48 k-points, 2 steps) on 16 vCPUs, summing to 9.0 min.", "r²SCAN+U+rVV10 single point with band energies, 3 runs (36 atoms, 48 k-points, spin-polarised): from 91 s (bands at 10 k-points) to 4.5 min (bands at 67 k-points) on 16 vCPUs (Intel Xeon), summing to 8.2 min.", "Together these used 17 vCPU-hours."]}}